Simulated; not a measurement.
{"formula": "V3W", "space_group": "Cmcm", "property": "magnetic ground state among collinear orders", "method": {"name": "r²SCAN", "program": "dft", "known_error": "On metals of V to Ni other than oxides and halides in our tests, it told rightly whether a magnet has a net moment or is an antiferromagnet in 82 of 96, made strong magnets' net moments 14% too large on average, and gave moments to 13 of 22 that have no magnetic order. Its competing phases and elements may have used any of our builds. Put on one zero, their energies agreed within 0.13 meV per atom in nine of ten, but about one magnetic run in fifty ended in another state."}, "notes": ["The moments are spins alone, and a site's is that within a sphere whose radius is about 0.4 of its atom's shortest bond.", "A label such as V1 counts that element's sites, in the structure's order.", "The values with spin–orbit coupling rest on a further run, with no atom moved and the spins started along c. All the others leave it out.", "Plain r²SCAN's moments in the antiferromagnetic metals that we tested were about right where the measured ones are large, but 1 to 2 μB too high where those are about 2 μB or less. Plain r²SCAN also gives moments, small or large, to many metals that have no magnetic order."], "caution": "Some of these results are doubtful; see the notes after them.", "values": {"magnetic_order": "antiferromagnetic", "kind_of_order_is_decided_in_this_method": true, "net_moment_μB_per_formula_unit": 0.0, "site_moments_μB": {"V1": [0.85, -0.85], "V2": [0.14, -0.14]}, "with_spin_orbit": {"sizes_of_spin_moments_μB": {"V": {"from": 0.13, "to": 0.83}}}, "without_it_on_the_same_k_points": {"sizes_of_spin_moments_μB": {"V": {"from": 0.13, "to": 0.87}}}, "list_of_orders": [{"order": "the ground state's order (spins opposed in all of the V1–V1 pairs at 2.98 Å and none at 4.32 Å)", "energy_meV_per_magnetic_atom": -8.7}, {"order": "parallel spins (0.4 μB on V)", "energy_meV_per_magnetic_atom": 0}, {"order": "spins opposed in none of the V1–V1 pairs at 2.98 Å and half at 4.32 Å (0.4 μB on V)", "energy_meV_per_magnetic_atom": 1.6}, {"order": "spins opposed in half of the V1–V1 pairs at 2.98 Å and half at 4.32 Å (0.3 μB on V)", "energy_meV_per_magnetic_atom": 2.0}]}, "structure": {"cell": {"a": 6.067, "b": 8.563, "c": 4.3}, "sites": [["V", "4c", 0, 0.1213, 0.25], ["V", "8g", 0.2495, 0.8755, 0.25], ["W", "4c", 0, 0.6275, 0.25]], "relaxed_in": "r²SCAN", "starting_structure": "a calculated one from the Alexandria database"}, "ground_state": {"method": "r²SCAN", "program": "dft", "energy_above_hull_meV_per_atom": 3}, "notes_on_the_results": {"notes": ["By their coarse meshes of k-points, the list's energies can be several meV off.", "Spins are opposed in all of the V1–V1 pairs at 2.99 Å and in none at 4.30 Å. The spins form alternating (101) layers, 1.8 Å apart.", "This is the lowest state found from 13 collinear starts. The list's distances and energies, per magnetic atom, are from rougher runs with fewer k-points, on the structure relaxed from parallel spins. With the two compared states relaxed and with the full k-points, this state lies 9.3 meV per magnetic atom below parallel spins. The list leaves out the state without moments, which lies at +3.1. The atoms that count as magnetic here are 1/3 of the V."]}}